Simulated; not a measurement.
{"formula": "CaHfF6", "space_group": "Cmme", "property": "phonon spectrum", "method": {"name": "harmonic phonons by finite displacements in r²SCAN", "program": "Our DFT code for the forces and phonopy 4.13 for the interpolation, with our own scripts for the force constants and sums", "known_error": "In our tests of r²SCAN, 11 of 136 crystals with a measured structure had an imaginary mode, and in 7 crystals whose lowest mode was at 20i to 73i cm⁻¹, VASP's lay within 9 cm⁻¹ of it."}, "notes": ["The force constants are from frozen waves at 6 distinct wavevectors, on a superlattice that is at least 10 Å across.", "The LO–TO splitting is from Born charges and ε∞ found by perturbation theory in our DFT code with r²SCAN.", "The optical frequencies at Γ are without the shift of the longitudinal modes.", "The zone's boundary is listed only where a wave doubles the cell.", "The dispersion's lines are in the reciprocal axes of the conventional cell, and run from Γ up to the wave that doubles the primitive cell. A point with * is interpolated, which is least sure for the lowest branches, and can make a real mode imaginary. At ζ = 0 the longitudinal modes have their shift for that direction.", "A negative frequency is an imaginary one.", "Wavevectors q are in the reciprocal axes of the conventional cell. After ≡ comes the shortest equivalent one.", "The values leave out spin–orbit coupling.", "The remaining notes are on the crystal's structure and ground state.", "The gap of a halide in r²SCAN is typically 25 to 35% too narrow, by our tests."], "caution": "Some of these results are doubtful; see the notes after them.", "values": {"has_imaginary_modes": true, "most_imaginary_frequency_cm-1": -36, "most_imaginary_at": "Γ", "highest_frequency_cm-1": 616, "optical_frequencies_at_gamma_cm-1": [-36, 79, 90, 128, 133, 143, 146, 150, 150, 151, 159, 174, 180, 181, 185, 194, 208, 209, 239, 248, 255, 257, 259, 261, 271, 291, 291, 301, 327, 346, 354, 366, 382, 402, 408, 417, 446, 456, 479, 486, 504, 516, 519, 584, 604], "highest_longitudinal_frequency_at_gamma_cm-1": 616, "frequencies_at_zone_boundary_cm-1": {"q = (0, 0, 1/2)": [-29, 49, 87, 107, 111, 120, 124, 151, 152, 156, 159, 166, 174, 175, 179, 187, 187, 195, 199, 202, 204, 206, 230, 231, 234, 247, 255, 276, 292, 319, 330, 333, 334, 338, 351, 398, 404, 416, 421, 451, 470, 471, 485, 499, 527, 578, 602, 611], "q = (1, 0, 1/2) ≡ (0, 1, 1/2)": [-26, 48, 69, 71, 85, 91, 110, 112, 124, 131, 134, 152, 156, 176, 183, 188, 190, 195, 197, 211, 225, 237, 239, 239, 257, 257, 266, 269, 275, 323, 327, 331, 345, 368, 370, 376, 405, 414, 440, 447, 455, 486, 486, 515, 521, 571, 574, 594], "q = (1, 0, 0) ≡ (0, 1, 0)": [-15, 47, 55, 69, 77, 100, 120, 130, 131, 134, 134, 138, 172, 179, 183, 187, 193, 197, 202, 204, 213, 220, 240, 248, 251, 256, 264, 294, 300, 316, 321, 329, 333, 350, 389, 391, 394, 412, 422, 453, 454, 469, 470, 488, 543, 594, 602, 602], "q = (1/2, 1/2, 0)": [50, 50, 60, 60, 90, 90, 130, 130, 137, 137, 158, 158, 169, 169, 185, 185, 200, 200, 216, 216, 223, 223, 235, 235, 257, 257, 278, 278, 305, 305, 314, 314, 333, 333, 390, 390, 408, 408, 438, 438, 460, 460, 499, 499, 553, 553, 598, 598], "q = (1/2, 1/2, 1/2)": [70, 70, 91, 91, 114, 114, 115, 115, 132, 132, 161, 161, 178, 178, 181, 181, 189, 189, 214, 214, 223, 223, 246, 246, 254, 254, 267, 267, 286, 286, 319, 319, 338, 338, 380, 380, 408, 408, 445, 445, 470, 470, 491, 491, 554, 554, 594, 594]}, "dispersion_cm-1": {"(ζ, 0, 0)": {"ζ = 0": [-36, 0, 0, 0, 79, 90, 133, 143, 146, 146, 150, 151, 159, 165, 174, 180, 181, 194, 208, 209, 239, 248, 255, 257, 259, 261, 271, 291, 291, 301, 304, 327, 346, 354, 366, 382, 408, 417, 446, 455, 456, 479, 486, 516, 519, 546, 584, 604], "ζ = 1/2*": [16, 23, 36, 75, 111, 116, 124, 125, 142, 146, 149, 150, 167, 179, 180, 181, 197, 199, 208, 213, 232, 233, 235, 237, 249, 263, 267, 293, 305, 313, 314, 314, 315, 339, 380, 392, 408, 432, 437, 441, 447, 475, 480, 492, 544, 568, 589, 604], "ζ = 1": [-15, 47, 55, 69, 77, 100, 120, 130, 131, 134, 134, 138, 172, 179, 183, 187, 193, 197, 202, 204, 213, 220, 240, 248, 251, 256, 264, 294, 300, 316, 321, 329, 333, 350, 389, 391, 394, 412, 422, 453, 454, 469, 470, 488, 543, 594, 602, 602]}, "(0, ζ, 0)": {"ζ = 0": [-36, 0, 0, 0, 79, 90, 128, 133, 143, 146, 150, 150, 159, 168, 174, 181, 185, 194, 200, 208, 209, 239, 248, 257, 259, 261, 271, 279, 291, 301, 327, 333, 346, 354, 366, 382, 402, 408, 417, 446, 456, 486, 504, 516, 519, 584, 596, 604], "ζ = 1/2*": [-23, 37, 58, 69, 78, 98, 108, 116, 133, 139, 141, 152, 163, 164, 177, 189, 190, 195, 196, 211, 226, 231, 242, 247, 256, 259, 272, 284, 293, 303, 324, 337, 343, 348, 379, 387, 396, 406, 419, 455, 457, 467, 497, 498, 532, 594, 595, 603], "ζ = 1": [-15, 47, 55, 69, 77, 100, 120, 130, 131, 134, 134, 138, 172, 179, 183, 187, 193, 197, 202, 204, 213, 220, 240, 248, 251, 256, 264, 294, 300, 316, 321, 329, 333, 350, 389, 391, 394, 412, 422, 453, 454, 469, 470, 488, 543, 594, 602, 602]}, "(0, 0, ζ)": {"ζ = 0": [-36, 0, 0, 0, 79, 90, 128, 133, 143, 146, 150, 151, 159, 160, 174, 180, 181, 185, 194, 209, 236, 239, 248, 255, 259, 261, 271, 283, 291, 291, 327, 328, 346, 366, 376, 382, 402, 408, 417, 446, 456, 479, 486, 504, 519, 584, 604, 616], "ζ = 1/4*": [-25, 38, 52, 77, 87, 110, 142, 144, 149, 149, 155, 156, 159, 165, 168, 170, 183, 184, 199, 206, 238, 241, 242, 242, 242, 251, 254, 287, 290, 302, 321, 336, 344, 344, 362, 400, 400, 412, 418, 458, 463, 464, 493, 495, 524, 581, 603, 614], "ζ = 1/2": [-29, 49, 87, 107, 111, 120, 124, 151, 152, 156, 159, 166, 174, 175, 179, 187, 187, 195, 199, 202, 204, 206, 230, 231, 234, 247, 255, 276, 292, 319, 330, 333, 334, 338, 351, 398, 404, 416, 421, 451, 470, 471, 485, 499, 527, 578, 602, 611]}}, "density_of_states": {"bin_width_cm-1": 40, "percent_of_modes": [1, 5, 7, 11, 12, 11, 10, 7, 7, 4, 6, 6, 4, 2, 5, 1], "percent_imaginary": 0.4}, "mean_frequency_cm-1": null, "zero_point_energy_meV_per_atom": null, "vibrational_entropy_J_per_K_mol_atoms": null, "isochoric_heat_capacity_J_per_K_mol_atoms": null}, "structure": {"cell": {"a": 7.453, "b": 10.535, "c": 5.16}, "sites": [["Ca", "4g", 0, 0.25, 0.469], ["Hf", "4a", 0.25, 0, 0], ["F", "8m", 0, 0.0834, 0.1585], ["F", "16o", 0.1822, 0.1288, 0.7301]], "relaxed_in": "r²SCAN", "starting_structure": "a calculated one from the Open Quantum Materials Database"}, "ground_state": {"method": "r²SCAN", "program": "our DFT code", "energy_above_hull_meV_per_atom": 13, "magnetic_order": "none"}, "notes_on_the_results": {"notes": ["There are imaginary modes at 4 of the 6 wavevectors that were calculated. The lowest calculated mode is 36i cm⁻¹ at Γ. It has 100% of its kinetic energy on F. F moves furthest. So the crystal would distort at 0 K, unless zero-point motion prevents it. Heat can make such a structure stable, which harmonic phonons can't show.", "The sums over the modes don't count as values, since they need every mode to be real. With every imaginary mode, which is 0.4% of all, taken as a real one of the same size, the sums over the zone give a mean frequency of 278 cm⁻¹, a zero-point energy of 51.8 meV per atom, and at 298 K an entropy of 24.3 and a heat capacity of 21.0 J/(K·mol of atoms).", "The remaining notes are on the crystal's structure and ground state.", "Another structure of this formula, one from our own calculations in space group P4_2/m, lies 7 meV per atom below the crystal."]}, "run_times": {"this_property": ["Our DFT code, r²SCAN single point, 15 runs (16 atoms, 64 k-points): 20 to 46 s each on 4 vCPUs (Intel Xeon), summing to 9.9 min.", "Our DFT code, r²SCAN single point, 45 runs (32 atoms, 32 k-points): 12 to 44 s each on 16 vCPUs (Intel Xeon), summing to 17 min.", "Our DFT code, r²SCAN DFPT permittivity and Born charges with their ground state (16 atoms, 54 k-points, further k-points of its own for the field's response): 18 s on 16 vCPUs (Intel Xeon).", "phonopy, phonon spectrum and thermal properties from given force constants (16 atoms): 4 s on 4 vCPUs (AMD EPYC).", "phonopy, phonon density of states from given force constants (16 atoms): 2 s on 4 vCPUs (AMD EPYC).", "phonopy, phonon dispersion from given force constants (16 atoms): 1 s on 4 vCPUs (AMD EPYC).", "Together these used 5.2 vCPU-hours."]}}